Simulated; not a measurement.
{"formula": "CaGeO3", "space_group": "P-1", "property": "point defect", "of": {"defect": "Li on Ca's site", "site": ["Ca", "2i", 0.2821, 0.8932, 0.8681]}, "method": {"name": "DD-RSH-CAM supercell at one k-point, with the atoms held where r²SCAN left them after a search in PBEsol, and corrected for its size", "program": "VASP 6.6.1, with our DFT code for the band gap and the permittivities, and pydefect 0.10.1 for the correction", "known_error": "Four deep acceptors' levels were 0.4 to 1.2 eV deeper than measured."}, "notes": ["VASP then ran DD-RSH-CAM on four of the defect's structures and on the perfect cell, with the atoms held. Those are the states that were stable in r²SCAN or might become so, and the hybrid hasn't tested any other charge. The valence-band top is the perfect cell's highest level, moved by r²SCAN's step from its k-point to the true top, and the gap of 7.3 eV is DD-RSH-CAM's by our DFT code. DD-RSH-CAM's share of exact exchange falls from 100% at short range to 32% at long range, which is the inverse of the crystal's electronic permittivity, and is half way between at 0.3 Å.", "This Li has no valence electron left to give once the defect's charge is −1, so at +1 the further holes are on the host's atoms. Only the nearest neighbours are listed, so longer bonds may be left out.", "The remaining notes are on the crystal's structure and ground state.", "A crystal with this formula and space group has been made, but this one began from another, predicted structure, and needn't have the same arrangement of atoms.", "The gap in r²SCAN is typically 20 to 30% too narrow, by our tests."], "caution": "Some of these results are doubtful; see the notes after them.", "structure": {"cell": {"a": 6.835, "b": 6.846, "c": 9.399, "alpha": 84.84, "beta": 70.65, "gamma": 77.32}, "sites": [["Ca", "2i", 0.0652, 0.4325, 0.1678], ["Ca", "2i", 0.2436, 0.2746, 0.4924], ["Ca", "2i", 0.2821, 0.8932, 0.8681], ["Ge", "2i", 0.1505, 0.9091, 0.2162], ["Ge", "2i", 0.2781, 0.7748, 0.4965], ["Ge", "2i", 0.4786, 0.4427, 0.8093], ["O", "2i", 0.0288, 0.2451, 0.7408], ["O", "2i", 0.0905, 0.1015, 0.0964], ["O", "2i", 0.0947, 0.6247, 0.5651], ["O", "2i", 0.1984, 0.9793, 0.3776], ["O", "2i", 0.2246, 0.5455, 0.9171], ["O", "2i", 0.3617, 0.8837, 0.6165], ["O", "2i", 0.3737, 0.3717, 0.2286], ["O", "2i", 0.4096, 0.7788, 0.104], ["O", "2i", 0.4803, 0.358, 0.634]], "relaxed_in": "r²SCAN", "starting_structure": "a calculated one from the Alexandria database"}, "values": {"host_band_gap_eV": 7.27, "stable_charges": [1, 0, -1], "transition_levels": [{"charges": "+1/0", "above_valence_band_eV": 2.42, "below_conduction_band_eV": 4.85}, {"charges": "0/-1", "above_valence_band_eV": 2.48, "below_conduction_band_eV": 4.79}]}, "ground_state": {"method": "r²SCAN", "program": "our DFT code", "energy_above_hull_meV_per_atom": 21, "magnetic_order": "none"}, "notes_on_the_results": {"notes": ["Charges from +3 to −1 were calculated, in a supercell of 90 atoms whose images lie 10.7 Å apart. There, at one mean-value k-point, away from Γ, VASP relaxed 16 defect structures with PBEsol, and then, with r²SCAN, the best at each charge that the defect held. A relaxation stops, often at its first step in the second functional, once it is predicted to gain under 4 meV more in the first or 8 meV in the second, and that gain is counted. One that runs out of steps may have up to 50 meV left. The size correction (after Kumagai and Oba) uses a static permittivity of 8.3 to 14.5 by axis. Of three sites it is on the one that is lowest at a charge of −1, by 0.45 and 0.54 eV in PBEsol. Its other charges were started only there, and on another site its levels may differ.", "As the Fermi level rises through the gap, the defect's charge goes from +1 to 0, then −1. (+1/0) lies 2.42 eV above the valence-band top and 4.85 eV below the conduction-band bottom. (0/−1) lies 2.48 eV above the valence-band top and 4.79 eV below the conduction-band bottom.", "Counting from the valence-band top, the study from r²SCAN's energies, in HSE06's gap of 5.2 eV, has (+1/0) unsettled at 0.30 eV; (0/−1) at 1.68 eV. That puts (0/−1) 3.54 eV below HSE06's conduction-band bottom. That study's energy at a charge of 0 isn't plain r²SCAN's, whose self-interaction tends to spread a carrier. The trapped hole's energy is taken from its orbital, as calculated in the same structure without that carrier.", "At a charge of −1, it has 3 O at 1.94 to 2.09 Å, where Ca had 6 O at 2.25 to 2.64 Å (of which 3 O are now 2.91 to 3.06 Å away), and lies 0.7 Å off the site. At a charge of 0, with one unpaired electron and 90% of the atoms' spin on two O, it has 3 O at 1.94 to 2.10 Å, where Ca had 6 O at 2.25 to 2.64 Å (of which 3 O are now 2.72 to 3.29 Å away), and lies 0.7 Å off the site. At a charge of +1, it has 4 O at 1.94 to 2.20 Å, where Ca had 6 O at 2.25 to 2.64 Å (of which 2 O are now 2.79 to 2.89 Å away), and lies 0.7 Å off the site, and one O atom has moved 1.0 Å off its site, and two O have formed a bond of 1.52 Å.", "At a charge of +1, DD-RSH-CAM leaves a force of 1.9 eV/Å, net of any in the perfect cell, on an atom, so that state might gain up to some tenths of an eV by relaxing. With self-interaction taken out, the study in r²SCAN traps a hole 1.68 eV from the valence-band top, at a charge of 0. Methods can differ by half an eV or more on such a carrier, even on one structure.", "The charge 0 is stable by only 0.03 eV, which is within this method's error, so it may not be stable at all. In the study in r²SCAN, the last hole at a charge of +1 is bound hardly more deeply, if at all, than one that traps itself in the perfect crystal, which gains 1.03 eV with its self-interaction avoided. So it may belong or pass to the host, and that charge may not be stable. In our tests on nine oxides of Zn, Cd or main-group metals, DD-RSH-CAM's gap was always wider than the measured one, by 0.7 eV on average. So this gap may be too wide, and levels may lie nearer one edge or both than is given.", "The remaining notes are on the crystal's structure and ground state.", "The crystal lies 21 meV per atom above another structure of this formula, one from the Materials Project in space group I4_1/a."]}, "run_times": {"this_property": ["Our DFT code, r²SCAN DFPT permittivity and Born charges with their ground state (30 atoms, 24 k-points, further k-points of its own for the field's response): 69 s on 16 vCPUs (Intel Xeon).", "Our DFT code, RPA@r²SCAN dielectric matrix at one q-point with its ground state (30 atoms, 2 k-points, 1,689 empty bands, 150 eV screening cutoff): 90 s on 16 vCPUs (Intel Xeon).", "Our DFT code, DD-RSH-CAM single point (30 atoms, 18 k-points): 3.4 min on 16 vCPUs (Intel Xeon).", "Our DFT code, DD-RSH-CAM's screened stand-in single point with band energies (30 atoms, 18 k-points, bands at 3 k-points): 5.6 min on 16 vCPUs (AMD EPYC).", "Our DFT code, r²SCAN single point (30 atoms, 24 k-points): 34 s on 4 vCPUs (Intel Xeon).", "Our DFT code, HSE06 single point with band energies (30 atoms, 18 k-points, bands at 3 k-points): 4.2 min on 16 vCPUs (Intel Xeon).", "Our DFT code, r²SCAN single point with band energies (30 atoms, 60 k-points, bands at 4 k-points): 9 s on 16 vCPUs (AMD EPYC).", "Our DFT code, r²SCAN DFPT Γ-point phonons, permittivity and Born charges with their ground state (30 atoms, 24 k-points, further k-points of its own for the field's response): 79 s on 16 vCPUs (AMD EPYC).", "pydefect, finite-size charge corrections, 26 runs: 2 to 4 s each on 4 vCPUs (AMD EPYC), summing to 64 s.", "Its runs, timed or not, include those on the perfect crystal, and the semilocal search for the defect's structures."]}}